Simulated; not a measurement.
{"formula": "BaCoP2O7", "space_group": "P-1", "property": "surface energy and band edges", "of": {"face": "(1 0 0)", "terminations": ["O, with O at 0.17 Å and BaCoO at 0.70 Å beneath it as cut", "O, with O at 0.17 Å and BaCoO at 0.70 Å beneath it as cut"]}, "method": {"name": "r²SCAN+U (U = 2.3 eV on Co) on a slab, with HSE06 for the band edges that are marked so", "program": "dft", "known_error": "Magnets with a gap are untested, and on ten faces of other crystals ionisation energies were on average 0.8 eV too low in r²SCAN and 0.4 eV off in HSE06, and up to 1.7 and 1.1 too low. No slab in those tests had a U."}, "notes": ["The slab was started in the crystal's magnetic order, and no other was tried at the face.", "The band edges are the crystal's own, and leave out the face's states in the gap, which either side may hold.", "The moments are sizes, for each element's outermost atoms, however deep those lie. Each is within a sphere whose radius is about 0.4 of its atom's shortest bond, so a change in that bond at the face changes the value by that alone.", "The cut breaks 14.7 Ba–O (2.95 to 3.22 Å) and 7.4 Co–O (2.03 to 2.21 Å) bonds per nm², for the two new faces together.", "The slab's two sides end in the same planes, but their atoms may lie differently, so its energy and stress are their means, and any pair of numbers has one for each.", "The slab is bare and stoichiometric. A learned potential (PET-OMat) chose its cut and starting positions, from which r²SCAN+U relaxed it, with its middle held. A reconstruction may have been missed.", "The remaining notes are on the crystal's structure and ground state.", "In our tests on oxides, the gap in r²SCAN with a U missed measured ones by 0.5 eV on average, and was about as often too wide as too narrow.", "r²SCAN+U can choose the wrong magnetic order, or give one to a crystal that really has none."], "caution": "Some of these results are doubtful; see the notes after them.", "structure": {"cell": {"a": 5.337, "b": 7.33, "c": 7.596, "alpha": 102.75, "beta": 91.89, "gamma": 94.03}, "sites": [["Ba", "2i", 0.2037, 0.2761, 0.4316], ["Co", "2i", 0.1975, 0.1157, 0.8958], ["P", "2i", 0.2912, 0.6884, 0.9008], ["P", "2i", 0.2995, 0.7682, 0.2869], ["O", "2i", 0.0722, 0.8867, 0.2999], ["O", "2i", 0.1048, 0.8438, 0.9105], ["O", "2i", 0.2123, 0.52, 0.7554], ["O", "2i", 0.2726, 0.6262, 0.0912], ["O", "2i", 0.2957, 0.6511, 0.4272], ["O", "2i", 0.4394, 0.2278, 0.1059], ["O", "2i", 0.4533, 0.1113, 0.7032]], "relaxed_in": "r²SCAN+U (U = 2.3 eV on Co)", "starting_structure": "a measured one from the Crystallography Open Database", "slab": {"atoms": 132, "thickness_A": 16.0, "surface_cell": {"a": 7.6, "b": 14.66, "gamma": 77.3}}}, "values": {"mean_surface_energy_J_per_m2": 0.68, "ionisation_energy_eV": [6.74, 6.66], "electron_affinity_eV": [2.89, 2.81], "ionisation_energy_hse06_eV": [7.29, 7.2], "electron_affinity_hse06_eV": [2.32, 2.23], "filled_surface_states_above_valence_top_eV": 0.15, "empty_surface_states_below_conduction_bottom_eV": 0.38, "mean_tensile_surface_stress_averaged_over_directions_N_per_m": 0.3, "outer_atoms_move_out_from_slab_middle_A": [{"O": -0.16}, {"O": -0.16}], "moment_within_spheres_of_topmost_atoms_μB": [{"Co": 2.46}, {"Co": 2.44}], "their_moment_within_spheres_in_the_crystal_μB": [{"Co": 2.59}, {"Co": 2.59}]}, "ground_state": {"method": "r²SCAN+U", "program": "dft", "energy_above_hull_meV_per_atom": 0, "magnetic_order": "antiferromagnetic"}, "notes_on_the_results": {"notes": ["In HSE06 the crystal and the slab may have their open shells in different states, so its band edges are less sure.", "In the slab's middle, the orbitals that have a U started from the crystal's own filling. Near its faces they went on from a thinner slab's, which had started from that too. The free atoms were slightly shaken. Some or all of the outer Co ions ended in another filling than the crystal's. The outer ions' other fillings weren't searched, and one may lie lower."]}, "run_times": {"this_property": ["The learned potential PET-OMat, first guess at the structure, which DFT may not use (44 atoms): 12 s on 4 vCPUs (Intel Xeon).", "The learned potential PET-OMat, screening and relaxations of candidate slabs, 4 runs: from 3.5 min (at most 96 atoms, 1 face) to 15 min (at most 200 atoms, 9 faces) on 16 vCPUs, summing to 32 min.", "r²SCAN+U relaxation in a fixed cell, 11 runs (spin-polarised): from 2.2 min (44 atoms, 24 k-points, 6 steps) to 13 min (88 atoms, 6 k-points, cell with vacuum, 10 steps) on 16 vCPUs (AMD EPYC), summing to 75 min.", "r²SCAN+U single point, 15 runs (spin-polarised): from 27 s (44 atoms, 24 k-points) to 5.0 min (132 atoms, 9 k-points, cell with vacuum) on 16 vCPUs (AMD EPYC), summing to 29 min.", "r²SCAN+U single point with band energies, 6 runs (spin-polarised): from 15 s (44 atoms, 12 k-points, bands at 1 k-point) to 11 min (132 atoms, 6 k-points, bands at 17 k-points, cell with vacuum) on 16 vCPUs (AMD EPYC), summing to 38 min.", "HSE06 single point with band energies (44 atoms, 12 k-points, bands at 1 k-point, spin-polarised): 2.4 min on 16 vCPUs (AMD EPYC).", "HSE06 single point, 4 runs (88 atoms, spin-polarised, cell with vacuum): from 1.8 h (2 k-points) to 5.5 h (4 k-points) on 32 vCPUs (AMD EPYC), summing to 17 h.", "Together these used 594 vCPU-hours.", "These runs were for 4 cuts of its faces together."]}}